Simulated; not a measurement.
{"material": "Si₀.₇₈₁₂₅Ge₀.₁₂₅Sn₀.₀₉₃₇₅/Ge on Si(001)", "family": "junctions of silicon, germanium and tin", "design": {"substrate": "Si", "face": "001", "first": "Si0.78125Ge0.125Sn0.09375", "second": "Ge"}, "junction": "Si₀.₇₈₁₂₅Ge₀.₁₂₅Sn₀.₀₉₃₇₅/Ge on Si(001)", "substrate": "Si", "face": "001", "method": "VASP. Each layer is strained to the substrate's lattice and relaxed in r²SCAN+rVV10. Its band edges are HSE06's, plus the shift that spin–orbit coupling gives the valence edge in r²SCAN. A superlattice of the two, relaxed in r²SCAN, lines them up. An alloy's conduction edge is the centre of its lowest unfolded valley. Its valence edge comes from the centre of its cell's three top levels, split again by the standard three-band formula, with its parents' calculated splitting under this strain and the cell's own strength of spin–orbit coupling.", "check_against_measurements": {"summary": "Against 19 measured junctions on (001), the barrier for holes missed by 0.10 eV on average, which passed narrowly. Most were measured by only one laboratory each, 17 have pure silicon as one side, and only three differ in tin, by up to 10%. The four barriers for electrons all join silicon to alloys with at most 35% germanium, so those in germanium-rich or tin alloys are unchecked, as are junctions of germanium with its tin alloys, the (110) face and the gaps.", "properties": {"barrier for holes": {"bar": "met", "least_change_taken_as_resolved": "0.2 eV"}, "barrier for electrons": {"bar": "missed, with only four measured junctions against the six needed, though those were 0.05 eV off on average", "least_change_taken_as_resolved": "0.2 eV"}}}, "limits": "The atoms are at rest and the interfaces abrupt. Each layer is taken as coherent and uniform, whether or not it could be grown so. This method's gaps are mostly too small, by up to about 0.3 eV in cubic III–V compounds, 0.5 in cubic II–VI ones and 0.9 in ZnO, so it can close a narrow gap that is really open. Against the centre of the top levels in cells of 256 atoms, in r²SCAN without spin–orbit coupling, an alloy's valence edge was mostly within 0.04 eV, but up to 0.12 too low in alloys of very unlike anions, whose highest, partly localised level lay up to 0.18 above it. The small cell also mixes the valleys, so the conduction edge can lie 0.3 eV above the cell's lowest level, and is then uncertain by about 0.1.", "definition": "A barrier is the step in energy that a carrier meets in passing from the first layer into the second, as the mean of the superlattice's two interfaces. For electrons it is the second layer's conduction edge less the first's, and for holes the first layer's valence edge less the second's.", "barriers_eV": {"HSE06": {"electrons": 0.366, "holes": -0.497}, "HSE06 with spin–orbit coupling": {"electrons": 0.366, "holes": -0.529}}, "alignment_as_calculated": "of type II, with electrons in the first layer and holes in the second, whose edges lie 0.09 eV apart (within the method's error of touching)", "first_layer": {"material": "Si0.78125Ge0.125Sn0.09375", "cell": "one special quasirandom structure of 32 atoms", "unstrained_a_by_Vegards_law_A": 5.562, "mean_strain_in_plane_percent": -2.34, "strain_along_growth_axis_percent": 1.57, "mean_tensile_stress_in_plane_GPa": -3.9, "mean_bond_lengths_A": {"Ge–Ge": 2.426, "Ge–Sn": 2.537, "Si–Ge": 2.387, "Si–Si": 2.345, "Si–Sn": 2.515, "Sn–Sn": 2.674}, "band_gap_eV": {"HSE06": 0.685, "HSE06 with spin–orbit coupling": 0.618}, "HSE06_valleys_above_conduction_edge_eV": {"Δ": [0.0, 0.0, 0.28], "X": [0.11, 0.11, 0.35], "L": [0.9, 0.91, 0.86, 0.91], "Γ": [2.0]}, "splitting_of_top_two_valence_bands_from_its_parents_under_this_strain_eV": 0.103, "small_cells_own_highest_level_above_the_valence_edge_eV": 0.108, "structure_before_relaxing": {"cell_A": [[7.682, 0.0, 0.0], [0.0, 7.682, 0.0], [0.0, 0.0, 11.374]], "symbols": ["Si", "Sn", "Sn", "Si", "Si", "Si", "Si", "Si", "Si", "Si", "Ge", "Ge", "Si", "Si", "Sn", "Si", "Si", "Si", "Si", "Si", "Si", "Si", "Si", "Si", "Ge", "Si", "Si", "Si", "Ge", "Si", "Si", "Si"], "positions_A": [[0.0, 0.0, 0.711], [1.92, 0.0, 2.133], [1.92, 1.92, 3.554], [0.0, 1.92, 4.976], [0.0, 0.0, 6.398], [1.92, 0.0, 7.82], [1.92, 1.92, 9.241], [0.0, 1.92, 10.663], [0.0, 3.841, 0.711], [1.92, 3.841, 2.133], [1.92, 5.762, 3.554], [0.0, 5.762, 4.976], [0.0, 3.841, 6.398], [1.92, 3.841, 7.82], [1.92, 5.762, 9.241], [0.0, 5.762, 10.663], [3.841, 0.0, 0.711], [5.762, 0.0, 2.133], [5.762, 1.92, 3.554], [3.841, 1.92, 4.976], [3.841, 0.0, 6.398], [5.762, 0.0, 7.82], [5.762, 1.92, 9.241], [3.841, 1.92, 10.663], [3.841, 3.841, 0.711], [5.762, 3.841, 2.133], [5.762, 5.762, 3.554], [3.841, 5.762, 4.976], [3.841, 3.841, 6.398], [5.762, 3.841, 7.82], [5.762, 5.762, 9.241], [3.841, 5.762, 10.663]]}, "structure_after_relaxing": {"cell_A": [[7.682, 0.0, 0.0], [0.0, 7.682, 0.0], [0.0, 0.0, 11.298]], "symbols": ["Si", "Sn", "Sn", "Si", "Si", "Si", "Si", "Si", "Si", "Si", "Ge", "Ge", "Si", "Si", "Sn", "Si", "Si", "Si", "Si", "Si", "Si", "Si", "Si", "Si", "Ge", "Si", "Si", "Si", "Ge", "Si", "Si", "Si"], "positions_A": [[-0.165, 0.018, 0.6], [1.926, -0.077, 1.966], [1.905, 2.004, 3.645], [-0.167, 1.923, 5.055], [-0.044, 0.02, 6.39], [1.924, 0.115, 7.666], [1.918, 1.913, 9.17], [-0.025, 1.943, 10.555], [-0.044, 3.837, 0.71], [1.897, 3.912, 2.028], [1.94, 5.665, 3.6], [-0.046, 5.748, 4.991], [-0.055, 3.812, 6.405], [1.903, 3.729, 7.696], [1.91, 5.774, 9.188], [-0.157, 5.747, 10.651], [4.013, 0.024, 0.591], [5.764, 0.027, 2.135], [5.764, 1.916, 3.534], [3.994, 1.903, 5.024], [3.888, -0.005, 6.364], [5.762, -0.015, 7.808], [5.767, 1.936, 9.153], [3.868, 1.926, 10.527], [3.882, 3.833, 0.705], [5.782, 3.822, 2.166], [5.746, 5.769, 3.508], [3.887, 5.765, 4.96], [3.902, 3.838, 6.383], [5.785, 3.851, 7.82], [5.768, 5.744, 9.159], [3.992, 5.768, 10.621]]}}, "second_layer": {"material": "Ge", "cell": "four atoms", "unstrained_a_by_Vegards_law_A": 5.65, "mean_strain_in_plane_percent": -3.86, "strain_along_growth_axis_percent": 2.84, "mean_tensile_stress_in_plane_GPa": -6.5, "mean_bond_lengths_A": {"Ge–Ge": 2.408}, "band_gap_eV": {"HSE06": 0.553, "HSE06 with spin–orbit coupling": 0.455}, "HSE06_valleys_above_conduction_edge_eV": {"Δ": [-0.0, -0.0, 0.68], "L": [0.13, 0.13, 0.13, 0.13], "X": [0.23, 0.23, 0.83], "Γ": [0.62]}, "r2SCAN_splitting_of_top_two_valence_bands_eV": 0.162, "structure_before_relaxing": {"cell_A": [[3.841, 0.0, 0.0], [0.0, 3.841, 0.0], [0.0, 0.0, 5.863]], "symbols": ["Ge", "Ge", "Ge", "Ge"], "positions_A": [[0.0, 0.0, 0.733], [1.92, 0.0, 2.199], [1.92, 1.92, 3.664], [0.0, 1.92, 5.13]]}, "structure_after_relaxing": {"cell_A": [[3.841, 0.0, 0.0], [0.0, 3.841, 0.0], [0.0, 0.0, 5.81]], "symbols": ["Ge", "Ge", "Ge", "Ge"], "positions_A": [[0.0, -0.0, 0.726], [1.92, 0.0, 2.179], [1.92, 1.92, 3.632], [-0.0, 1.92, 5.084]]}}, "superlattice_before_relaxing": {"cell_A": [[7.682, 0.0, 0.0], [0.0, 7.682, 0.0], [0.0, 0.0, 34.379]], "symbols": ["Si", "Sn", "Sn", "Si", "Si", "Si", "Si", "Si", "Si", "Si", "Ge", "Ge", "Si", "Si", "Sn", "Si", "Si", "Si", "Si", "Si", "Si", "Si", "Si", "Si", "Ge", "Si", "Si", "Si", "Ge", "Si", "Si", "Si", "Si", "Sn", "Sn", "Si", "Si", "Si", "Ge", "Ge", "Si", "Si", "Si", "Si", "Ge", "Si", "Si", "Si", "Ge", "Ge", "Ge", "Ge", "Ge", "Ge", "Ge", "Ge", "Ge", "Ge", "Ge", "Ge", "Ge", "Ge", "Ge", "Ge", "Ge", "Ge", "Ge", "Ge", "Ge", "Ge", "Ge", "Ge", "Ge", "Ge", "Ge", "Ge", "Ge", "Ge", "Ge", "Ge", "Ge", "Ge", "Ge", "Ge", "Ge", "Ge", "Ge", "Ge", "Ge", "Ge", "Ge", "Ge", "Ge", "Ge", "Ge", "Ge"], "positions_A": [[7.517, 0.018, 0.6], [1.926, 7.605, 1.966], [1.905, 2.004, 3.645], [7.515, 1.923, 5.055], [7.638, 0.02, 6.39], [1.924, 0.115, 7.666], [1.918, 1.913, 9.17], [7.657, 1.943, 10.555], [7.638, 3.837, 0.71], [1.897, 3.912, 2.028], [1.94, 5.665, 3.6], [7.636, 5.748, 4.991], [7.627, 3.812, 6.405], [1.903, 3.729, 7.696], [1.91, 5.774, 9.188], [7.525, 5.747, 10.651], [4.013, 0.024, 0.591], [5.764, 0.027, 2.135], [5.764, 1.916, 3.534], [3.994, 1.903, 5.024], [3.888, 7.677, 6.364], [5.762, 7.667, 7.808], [5.767, 1.936, 9.153], [3.868, 1.926, 10.527], [3.882, 3.833, 0.705], [5.782, 3.822, 2.166], [5.746, 5.769, 3.508], [3.887, 5.765, 4.96], [3.902, 3.838, 6.383], [5.785, 3.851, 7.82], [5.768, 5.744, 9.159], [3.992, 5.768, 10.621], [7.517, 0.018, 11.898], [1.926, 7.605, 13.264], [1.905, 2.004, 14.943], [7.515, 1.923, 16.353], [7.638, 3.837, 12.008], [1.897, 3.912, 13.326], [1.94, 5.665, 14.899], [7.636, 5.748, 16.289], [4.013, 0.024, 11.89], [5.764, 0.027, 13.433], [5.764, 1.916, 14.832], [3.994, 1.903, 16.322], [3.882, 3.833, 12.003], [5.782, 3.822, 13.465], [5.746, 5.769, 14.806], [3.887, 5.765, 16.258], [0.0, 0.0, 17.674], [1.92, 0.0, 19.126], [1.92, 1.92, 20.579], [0.0, 1.92, 22.032], [0.0, 0.0, 23.484], [1.92, 0.0, 24.937], [1.92, 1.92, 26.389], [0.0, 1.92, 27.842], [0.0, 0.0, 29.295], [1.92, 0.0, 30.747], [1.92, 1.92, 32.2], [0.0, 1.92, 33.652], [0.0, 3.841, 17.674], [1.92, 3.841, 19.126], [1.92, 5.762, 20.579], [0.0, 5.762, 22.032], [0.0, 3.841, 23.484], [1.92, 3.841, 24.937], [1.92, 5.762, 26.389], [0.0, 5.762, 27.842], [0.0, 3.841, 29.295], [1.92, 3.841, 30.747], [1.92, 5.762, 32.2], [0.0, 5.762, 33.652], [3.841, 0.0, 17.674], [5.762, 0.0, 19.126], [5.762, 1.92, 20.579], [3.841, 1.92, 22.032], [3.841, 0.0, 23.484], [5.762, 0.0, 24.937], [5.762, 1.92, 26.389], [3.841, 1.92, 27.842], [3.841, 0.0, 29.295], [5.762, 0.0, 30.747], [5.762, 1.92, 32.2], [3.841, 1.92, 33.652], [3.841, 3.841, 17.674], [5.762, 3.841, 19.126], [5.762, 5.762, 20.579], [3.841, 5.762, 22.032], [3.841, 3.841, 23.484], [5.762, 3.841, 24.937], [5.762, 5.762, 26.389], [3.841, 5.762, 27.842], [3.841, 3.841, 29.295], [5.762, 3.841, 30.747], [5.762, 5.762, 32.2], [3.841, 5.762, 33.652]]}, "superlattice_after_relaxing": {"cell_A": [[7.682, 0.0, 0.0], [0.0, 7.682, 0.0], [0.0, 0.0, 34.379]], "symbols": ["Si", "Sn", "Sn", "Si", "Si", "Si", "Si", "Si", "Si", "Si", "Ge", "Ge", "Si", "Si", "Sn", "Si", "Si", "Si", "Si", "Si", "Si", "Si", "Si", "Si", "Ge", "Si", "Si", "Si", "Ge", "Si", "Si", "Si", "Si", "Sn", "Sn", "Si", "Si", "Si", "Ge", "Ge", "Si", "Si", "Si", "Si", "Ge", "Si", "Si", "Si", "Ge", "Ge", "Ge", "Ge", "Ge", "Ge", "Ge", "Ge", "Ge", "Ge", "Ge", "Ge", "Ge", "Ge", "Ge", "Ge", "Ge", "Ge", "Ge", "Ge", "Ge", "Ge", "Ge", "Ge", "Ge", "Ge", "Ge", "Ge", "Ge", "Ge", "Ge", "Ge", "Ge", "Ge", "Ge", "Ge", "Ge", "Ge", "Ge", "Ge", "Ge", "Ge", "Ge", "Ge", "Ge", "Ge", "Ge", "Ge"], "positions_A": [[7.528, -0.013, 0.616], [1.922, 7.604, 1.995], [1.904, 2.005, 3.669], [7.502, 1.924, 5.054], [7.634, 0.027, 6.396], [1.923, 0.12, 7.663], [1.917, 1.912, 9.165], [7.656, 1.939, 10.544], [7.653, 3.874, 0.75], [1.896, 3.923, 2.071], [1.94, 5.672, 3.635], [7.635, 5.751, 5.014], [7.623, 3.808, 6.41], [1.901, 3.726, 7.695], [1.908, 5.775, 9.181], [7.522, 5.75, 10.645], [4.0, -0.007, 0.617], [5.766, -0.008, 2.134], [5.766, 1.915, 3.509], [4.006, 1.903, 5.021], [3.891, 7.685, 6.369], [5.762, 7.67, 7.81], [5.767, 1.935, 9.149], [3.867, 1.924, 10.512], [3.866, 3.866, 0.745], [5.782, 3.856, 2.176], [5.745, 5.771, 3.542], [3.887, 5.769, 4.983], [3.906, 3.834, 6.388], [5.786, 3.85, 7.824], [5.769, 5.746, 9.154], [3.994, 5.768, 10.611], [7.514, 0.022, 11.894], [1.931, 7.604, 13.246], [1.911, 2.012, 14.914], [7.54, 1.927, 16.339], [7.634, 3.831, 11.987], [1.897, 3.907, 13.289], [1.946, 5.65, 14.861], [7.629, 5.742, 16.216], [4.015, 0.028, 11.873], [5.757, 0.039, 13.424], [5.761, 1.919, 14.847], [3.974, 1.932, 16.327], [3.885, 3.827, 11.982], [5.782, 3.806, 13.444], [5.74, 5.762, 14.757], [3.895, 5.731, 16.209], [-0.03, -0.008, 17.682], [1.93, -0.005, 19.091], [1.929, 1.918, 20.555], [0.008, 1.915, 22.022], [0.008, 0.003, 23.488], [1.92, 0.002, 24.942], [1.921, 1.917, 26.387], [0.009, 1.918, 27.838], [0.007, 0.004, 29.297], [1.913, 0.004, 30.775], [1.913, 1.921, 32.246], [-0.035, 1.961, 33.688], [-0.058, 3.837, 17.714], [1.928, 3.839, 19.09], [1.922, 5.758, 20.556], [0.02, 5.764, 22.043], [0.006, 3.835, 23.483], [1.92, 3.838, 24.943], [1.921, 5.765, 26.388], [0.007, 5.766, 27.843], [0.024, 3.839, 29.283], [1.92, 3.843, 30.779], [1.915, 5.768, 32.24], [-0.06, 5.737, 33.643], [3.87, -0.037, 17.641], [5.752, -0.032, 19.154], [5.754, 1.905, 20.591], [3.833, 1.916, 22.036], [3.833, 0.001, 23.493], [5.762, -0.0, 24.938], [5.761, 1.92, 26.394], [3.833, 1.915, 27.841], [3.835, 0.005, 29.31], [5.769, 0.013, 30.746], [5.771, 1.96, 32.172], [3.878, 1.932, 33.653], [3.903, 3.862, 17.684], [5.755, 3.864, 19.206], [5.759, 5.77, 20.64], [3.821, 5.763, 22.047], [3.835, 3.837, 23.489], [5.762, 3.84, 24.937], [5.762, 5.762, 26.395], [3.835, 5.768, 27.847], [3.818, 3.838, 29.285], [5.763, 3.832, 30.681], [5.766, 5.728, 32.125], [3.898, 5.765, 33.62]]}, "run_times": ["r²SCAN+rVV10 relaxation of a strained layer in VASP, 2 runs (4 to 32 atoms): 154 to 1,434 s each on 16 vCPUs (AMD EPYC, Intel Xeon).", "r²SCAN and HSE06 levels of a strained layer in VASP, 2 runs (4 to 32 atoms): 197 to 944 s each on 16 vCPUs (AMD EPYC).", "r²SCAN levels of a strained layer, without and with spin–orbit coupling, in VASP, 2 runs (4 to 32 atoms): 65 to 403 s each on 16 vCPUs (AMD EPYC, Intel Xeon).", "r²SCAN relaxation of the superlattice in VASP (96 atoms): 1,343 s on 60 vCPUs (AMD EPYC)."]}